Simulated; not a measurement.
{"formula": "SrPtGeSi2", "space_group": "I4mm", "property": "orbital make-up of the electronic states", "method": {"name": "r²SCAN, with Löwdin's projections of the states", "program": "our DFT code", "known_error": "In our tests on 61 crystals, our DFT code and VASP agreed within 0.05 eV on a centre and 1 point on a share nine times in ten, but another choice of orbitals often changes a share by 10 to 60% of itself, and typically moves a centre by 0.1 eV, or by 0.3 for an early metal's d and 0.7 for a metal's p."}, "notes": ["Our DFT code projects the states on free atoms' orbitals, made orthogonal by Löwdin's method, and our own script averages over energy, so counts and shares are approximate.", "A shell's centre is the mean energy of the middle 80% of its filled states, over all its element's atoms, and its marks are the means around their 10% and 90% points. Its count includes its share of the bonds, so a formally empty shell has one too.", "Energies are from the Fermi level, and states are counted down to −12 eV, or −17 for Ge 4s, Ge 4p and Si 3p. A shell may have gaps between its marks, so its centre is a mean and needn't be a level. Weight in a distant band can pull a mark far out, and the centre too.", "Densities of states are of both spins, and are converged to about 5%, except beside narrow peaks and in dips. Those at the Fermi level are averaged over about 0.1 eV, so beside a steep edge they take in its tail.", "The rest of the states lies in shells that aren't named, such as most elements' outer s, or in no orbital, as between the atoms. Most metals' empty p shells aren't projected on, so their neighbours' counts and shares take in part of that weight.", "The empty d shell of Sr is projected on for the shares, and not for the counts.", "The d shell of Sr is wide enough to take in part of the neighbours' states, so its weight at the Fermi level can be too high.", "These states are calculated without spin–orbit coupling, which would split Pt 5d."], "values": {"filled_shells": {"Pt 5d": {"electrons_per_atom": 9.0, "centre_eV": -4.55, "lower_mark_eV": -6.4, "upper_mark_eV": -2.4}, "Ge 4s": {"electrons_per_atom": 1.5, "centre_eV": -8.81, "lower_mark_eV": -11.6, "upper_mark_eV": -3.5}, "Ge 4p": {"electrons_per_atom": 3.1, "centre_eV": -3.56, "lower_mark_eV": -8.1, "upper_mark_eV": -0.8}, "Si 3p": {"electrons_per_atom": 2.8, "centre_eV": -3.92, "lower_mark_eV": -8.6, "upper_mark_eV": -0.9}}, "states_at_the_fermi_level_per_eV_per_atom": 0.29, "mean_states_per_eV_per_atom_in_ranges_from_the_fermi_level": {"−1.5 to 0 eV": 0.37, "−0.3 to 0 eV": 0.28, "0 to 0.3 eV": 0.29, "0 to 1.5 eV": 0.23}, "shares_at_the_fermi_level_percent": {"Si 3p": 37, "Ge 4p": 21, "Pt 5d": 13, "Sr 4d": 11, "Ge 4s": 1, "the rest": 16}, "states_at_the_fermi_level_per_eV_per_atom_of_its_element": {"Sr 4d": 0.16, "Pt 5d": 0.19, "Ge 4s": 0.016, "Ge 4p": 0.31, "Si 3p": 0.27}}, "structure": {"cell": {"a": 4.366, "c": 10.094}, "sites": [["Sr", "2a", 0, 0, 0], ["Pt", "2a", 0, 0, 0.347], ["Ge", "2a", 0, 0, 0.5997], ["Si", "4b", 0, 0.5, 0.2442]], "relaxed_in": "r²SCAN", "starting_structure": "a calculated one from the Open Quantum Materials Database"}, "ground_state": {"method": "r²SCAN", "program": "our DFT code", "energy_above_hull_meV_per_atom": 16, "magnetic_order": "none"}, "notes_on_the_results": {"notes": ["Within 1.5 eV of the Fermi level the density of states, per eV and atom and averaged over about 0.1 eV, is highest (0.47) at −1.05 eV. Within 1.5 eV of the Fermi level it is lowest (0.17) at +0.85 eV."]}, "run_times": {"this_property": ["Our DFT code, r²SCAN single point with density of states, 2 runs (5 atoms, 9×9×9 k-mesh, 16×16×16 k-mesh for the density of states): 33 to 43 s each on 4 vCPUs (AMD EPYC).", "Of these, the runs added for the analysis of the shells (methods run: r²SCAN) used 2.9 vCPU-minutes.", "Of these, the runs added for the analysis of the Fermi level (methods run: r²SCAN) used 2.2 vCPU-minutes.", "A calculation may also rest on runs that weren't added for it."]}}